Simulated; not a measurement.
{"formula": "VP4O12", "space_group": "C2/c", "property": "magnetic ground state among collinear orders", "method": {"name": "r²SCAN+U (U = 1 eV on V)", "program": "dft", "known_error": "On oxides and halides with a U in our tests, it told rightly whether a magnet has a net moment or is an antiferromagnet in 158 of 184, missed measured ordered moments by 0.3 μB on average, and gave an order to 10 of 11 that really have none. Its competing phases and elements may have used any of our builds. Put on one zero, their energies agreed within 0.13 meV per atom in nine of ten, but about one magnetic run in fifty ended in another state."}, "notes": ["The moments are spins alone, and a site's is that within a sphere whose radius is about 0.4 of its atom's shortest bond.", "A label such as O5 counts that element's sites, in the structure's order.", "A U can give moments to a compound with one d electron that really has none, as it does the metal SrVO₃, and VO₂, whose ions really pair."], "caution": "Some of these results are doubtful; see the notes after them.", "structure": {"cell": {"a": 11.736, "b": 8.18, "c": 10.103, "beta": 120.19}, "sites": [["V", "4e", 0, 0.0563, 0.25], ["P", "8f", 0.0026, 0.2563, 0.9758], ["P", "8f", 0.2055, 0.4826, 0.1867], ["O", "8f", 0.0225, 0.2274, 0.3946], ["O", "8f", 0.0235, 0.114, 0.8994], ["O", "8f", 0.1066, 0.3683, 0.6514], ["O", "8f", 0.1305, 0.3689, 0.0377], ["O", "8f", 0.1792, 0.05, 0.3269], ["O", "8f", 0.2363, 0.4059, 0.3307]], "relaxed_in": "r²SCAN+U (U = 1 eV on V)", "starting_structure": "a calculated one from the Materials Project"}, "values": {"magnetic_order": "antiferromagnetic", "kind_of_order_is_decided_in_this_method": true, "net_moment_μB_per_formula_unit": 0.0, "site_moments_μB": {"V": [0.82, -0.82], "O5": [0.03, -0.03]}, "list_of_orders": [{"order": "the ground state's order (spins opposed in all of the V–V pairs at 5.13 Å and all at 6.34 Å)", "energy_meV_per_magnetic_atom": -1.5}, {"order": "spins opposed in all of the V–V pairs at 5.13 Å and half at 6.34 Å", "energy_meV_per_magnetic_atom": -1.5}, {"order": "spins opposed in all of the V–V pairs at 5.13 Å and none at 6.34 Å", "energy_meV_per_magnetic_atom": -1.4}, {"order": "spins opposed in half of the V–V pairs at 5.13 Å and half at 6.34 Å", "energy_meV_per_magnetic_atom": -0.8}, {"order": "parallel spins", "energy_meV_per_magnetic_atom": 0}]}, "ground_state": {"method": "r²SCAN+U", "program": "dft", "energy_above_hull_meV_per_atom": 19}, "notes_on_the_results": {"notes": ["By their coarse meshes of k-points, the list's energies can be several meV off.", "Spins are opposed in all of the V–V pairs at 5.13 Å and in all at 6.34 Å. The spins form alternating (001) layers, 4.4 Å apart.", "This is the lowest state found from 11 collinear starts. The list's distances and energies, per V, are from rougher runs with fewer k-points, on the structure relaxed from parallel spins. With the full k-points, and relaxed only where that promised a gain, this state lies 1.5 meV per V below parallel spins. Relaxing this order promised next to no gain, so its structure is the one to which the parallel start relaxed. The list leaves out further states, from −0.7 up.", "The electrons with a U may settle in several states, and this is the lowest that a search found in this cell."]}}